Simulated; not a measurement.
{"material": "amorphous AlNdO₃ on 4H-SiC", "family": "amorphous insulators on GaN and silicon carbide", "design": {"channel": "4H-SiC", "host": "Al", "guest": "Nd", "share": 0.5, "nitrogen": 0}, "what": "one periodic stack of amorphous AlNdO₃ and 4H-SiC(0001), with two interfaces", "formula": "Al20Nd20C120H24O72Si120", "method": "Quenched from the melt with the learned potential PET-MAD, and partly relaxed in r²SCAN (our DFT code) with the channel's inner planes held. The barriers use this stack's line-up, HSE06 edges for the channel, and dielectric-dependent PBE0 edges for the vibrating glass. The channel is two mirrored halves, whose backs are capped with hydrogen and face each other across a gap.", "check_against_measurements": {"summary": "Barriers for holes were compared with 18 photoemission values from three groups, mostly of simple oxides on GaN. A change of insulator within one group's values was 0.63 eV off, against 1.03 eV for predicting no change, but among the metal oxides alone it was hardly better than predicting no change. Barriers for electrons failed the same check (1.6 eV off, no better than no change), and oxynitrides, the interface's own dipole and the other properties are unchecked.", "properties": {"barrier for holes": {"bar": "missed, with an error in a change of 0.63 eV, where 0.5 was allowed and predicting no change gives 1.03", "least_change_taken_as_resolved": "0.65 eV"}}, "failed": {"barrier for electrons": "an error in a change of 1.63 eV, against a bar of 0.50 and 1.60 for predicting no change"}}, "known_limit": "Against 12 measured cases on GaN and SiC, ten of this method's conduction edges were within about 0.8 eV, as often high as low. MgO's was about 3 eV too low, and that of an oxide of Al and Ti 1.5 eV too high. So a change in the barrier for electrons between insulators was no better than predicting none. Where our DFT code holds a lanthanide's 4f shell in the core, it uses pslibrary's PAW files with an added f projector. That projector was set by agreement with VASP, so a repeat in VASP isn't wholly independent.", "caveats": ["The learned potential treated Nd as La. DFT has Nd with its 4f shell in the core, so the edges leave out any 4f levels.", "By our own rule, a cell is partly crystallised if its cations' strongest Bragg peak is over half a perfect crystal's. Glassy ones have 0.15 to 0.4 of it, and some lie between.", "The hybrid's gaps of these glasses can miss those of real films by about 2 eV either way. Silica's is 9.9 eV against a measured 8.9 (Afanas'ev and Stesmans, 2000), and MgO's barriers on GaN are 2.3 eV for holes and 0.1 for electrons, against a measured 1.2 and 2.8 (Supardan and colleagues, 2019)."], "against_photoemission": "This very pair wasn't compared. In the check's Al₂O₃ on 4H-SiC, the insulator's conduction edge over the channel's valence edge is 0.82 eV below one group's measured value, and the barrier for holes is 0.71 eV above one group's measured value. In the check's Al₂Hf₂O₇ on 4H-SiC, the insulator's conduction edge over the channel's valence edge is 0.24 eV below one group's measured value, and the barrier for holes is 1.01 eV above one group's measured value. This design may miss by another amount.", "quench_ps": 13.8, "partly_crystallised": false, "strongest_bragg_peak_of_the_cations": 0.216, "barriers_ev": {"electrons": 0.808, "holes": 2.141}, "r2scan_gap_at_one_k_point_ev": 2.506, "largest_force_left_ev_angstrom": 0.04, "structure_from_learned_potential": {"lattice_angstrom": [[9.228, 5.328, 0.0], [-9.228, 5.328, 0.0], [0.0, 0.0, 46.245]], "sites_fractional": [["Si", 0.0018, 0.5022, 0.592], ["Si", 0.1652, 0.8338, 0.5907], ["Si", 0.0017, 0.0033, 0.5904], ["Si", 0.165, 0.3342, 0.5921], ["Si", 0.3337, 0.6684, 0.5904], ["Si", 0.3277, 0.1649, 0.5944], ["Si", 0.4965, 0.4995, 0.5952], ["Si", 0.6688, 0.8364, 0.5925], ["Si", 0.498, 0.0024, 0.5913], ["Si", 0.6686, 0.336, 0.5937], ["Si", 0.8311, 0.6674, 0.5925], ["Si", 0.8325, 0.1685, 0.5931], ["C", 0.167, 0.668, 0.5784], ["C", 0.3318, 0.0022, 0.579], ["C", 0.1674, 0.1693, 0.5784], ["C", 0.3327, 0.5004, 0.5792], ["C", 0.5016, 0.8363, 0.5782], ["C", 0.4985, 0.3327, 0.5814], ["C", 0.6635, 0.6661, 0.58], ["C", 0.8339, 0.0027, 0.5793], ["C", 0.6661, 0.1687, 0.5794], ["C", 0.8331, 0.5017, 0.5792], ["C", 0.9979, 0.8339, 0.578], ["C", 0.9988, 0.3336, 0.5787], ["Si", 0.1664, 0.6666, 0.5376], ["Si", 0.3332, 0.001, 0.538], ["Si", 0.1672, 0.1673, 0.5378], ["Si", 0.3335, 0.4998, 0.5382], ["Si", 0.5005, 0.8339, 0.5377], ["Si", 0.4997, 0.3332, 0.5391], ["Si", 0.6656, 0.6661, 0.5386], ["Si", 0.8333, 0.0006, 0.5381], ["Si", 0.6667, 0.1674, 0.5382], ["Si", 0.8329, 0.5001, 0.5383], ["Si", 0.9993, 0.8331, 0.5376], ["Si", 0.9996, 0.333, 0.5381], ["C", 0.1667, 0.5, 0.5246], ["C", 0.3333, 0.8333, 0.5246], ["C", 0.1667, 1.0, 0.5246], ["C", 0.3333, 0.3333, 0.5246], ["C", 0.5, 0.6667, 0.5246], ["C", 0.5, 0.1667, 0.5246], ["C", 0.6667, 0.5, 0.5246], ["C", 0.8333, 0.8333, 0.5246], ["C", 0.6667, 1.0, 0.5246], ["C", 0.8333, 0.3333, 0.5246], ["C", 0.0, 0.6667, 0.5246], ["C", 0.0, 0.1667, 0.5246], ["Si", 0.1667, 0.5, 0.4837], ["Si", 0.3333, 0.8333, 0.4837], ["Si", 0.1667, 1.0, 0.4837], ["Si", 0.3333, 0.3333, 0.4837], ["Si", 0.5, 0.6667, 0.4837], ["Si", 0.5, 0.1667, 0.4837], ["Si", 0.6667, 0.5, 0.4837], ["Si", 0.8333, 0.8333, 0.4837], ["Si", 0.6667, 1.0, 0.4837], ["Si", 0.8333, 0.3333, 0.4837], ["Si", 0.0, 0.6667, 0.4837], ["Si", 0.0, 0.1667, 0.4837], ["C", 0.1667, 0.6667, 0.4701], ["C", 0.3333, 0.0, 0.4701], ["C", 0.1667, 0.1667, 0.4701], ["C", 0.3333, 0.5, 0.4701], ["C", 0.5, 0.8333, 0.4701], ["C", 0.5, 0.3333, 0.4701], ["C", 0.6667, 0.6667, 0.4701], ["C", 0.8333, 0.0, 0.4701], ["C", 0.6667, 0.1667, 0.4701], ["C", 0.8333, 0.5, 0.4701], ["C", 0.0, 0.8333, 0.4701], ["C", 0.0, 0.3333, 0.4701], ["Si", 0.1667, 0.6667, 0.4292], ["Si", 0.3333, 0.0, 0.4292], ["Si", 0.1667, 0.1667, 0.4292], ["Si", 0.3333, 0.5, 0.4292], ["Si", 0.5, 0.8333, 0.4292], ["Si", 0.5, 0.3333, 0.4292], ["Si", 0.6667, 0.6667, 0.4292], ["Si", 0.8333, 0.0, 0.4292], ["Si", 0.6667, 0.1667, 0.4292], ["Si", 0.8333, 0.5, 0.4292], ["Si", 0.0, 0.8333, 0.4292], ["Si", 0.0, 0.3333, 0.4292], ["C", 1.0, 0.5, 0.4158], ["C", 0.1667, 0.8333, 0.4158], ["C", 0.0, 0.0, 0.4158], ["C", 0.1667, 0.3333, 0.4158], ["C", 0.3333, 0.6667, 0.4158], ["C", 0.3333, 0.1667, 0.4158], ["C", 0.5, 0.5, 0.4158], ["C", 0.6667, 0.8333, 0.4158], ["C", 0.5, 1.0, 0.4158], ["C", 0.6667, 0.3333, 0.4158], ["C", 0.8333, 0.6667, 0.4158], ["C", 0.8333, 0.1667, 0.4158], ["Si", 1.0, 0.5, 0.3748], ["Si", 0.1667, 0.8333, 0.3748], ["Si", 0.0, 0.0, 0.3748], ["Si", 0.1667, 0.3333, 0.3748], ["Si", 0.3333, 0.6667, 0.3748], ["Si", 0.3333, 0.1667, 0.3748], ["Si", 0.5, 0.5, 0.3748], ["Si", 0.6667, 0.8333, 0.3748], ["Si", 0.5, 1.0, 0.3748], ["Si", 0.6667, 0.3333, 0.3748], ["Si", 0.8333, 0.6667, 0.3748], ["Si", 0.8333, 0.1667, 0.3748], ["C", 0.1667, 0.6667, 0.3612], ["C", 0.3333, 0.0, 0.3612], ["C", 0.1667, 0.1667, 0.3612], ["C", 0.3333, 0.5, 0.3612], ["C", 0.5, 0.8333, 0.3612], ["C", 0.5, 0.3333, 0.3612], ["C", 0.6667, 0.6667, 0.3612], ["C", 0.8333, 0.0, 0.3612], ["C", 0.6667, 0.1667, 0.3612], ["C", 0.8333, 0.5, 0.3612], ["C", 0.0, 0.8333, 0.3612], ["C", 0.0, 0.3333, 0.3612], ["H", 0.1667, 0.6667, 0.338], ["H", 0.3333, 0.0, 0.338], ["H", 0.1667, 0.1667, 0.338], ["H", 0.3333, 0.5, 0.338], ["H", 0.5, 0.8333, 0.338], ["H", 0.5, 0.3333, 0.338], ["H", 0.6667, 0.6667, 0.338], ["H", 0.8333, 0.0, 0.338], ["H", 0.6667, 0.1667, 0.338], ["H", 0.8333, 0.5, 0.338], ["H", 0.0, 0.8333, 0.338], ["H", 0.0, 0.3333, 0.338], ["Si", 0.9975, 0.5022, 0.9993], ["Si", 0.1671, 0.835, 0.0001], ["Si", 0.0009, 0.0029, 0.9997], ["Si", 0.1666, 0.3358, 0.0017], ["Si", 0.3316, 0.6658, 0.9976], ["Si", 0.336, 0.1734, 0.0032], ["Si", 0.5019, 0.5036, 0.0012], ["Si", 0.6666, 0.8367, 0.9971], ["Si", 0.5011, 0.0026, 0.9989], ["Si", 0.6645, 0.332, 0.0006], ["Si", 0.8332, 0.6678, 0.9998], ["Si", 0.8358, 0.1725, 0.9986], ["C", 0.166, 0.6678, 0.0123], ["C", 0.3334, 0.0029, 0.0135], ["C", 0.1656, 0.1681, 0.0146], ["C", 0.3343, 0.5026, 0.0138], ["C", 0.4991, 0.8331, 0.012], ["C", 0.5017, 0.3372, 0.0147], ["C", 0.6682, 0.6711, 0.0126], ["C", 0.8336, 0.0026, 0.012], ["C", 0.6676, 0.1676, 0.0133], ["C", 0.8324, 0.5012, 0.0138], ["C", 0.9996, 0.8349, 0.0131], ["C", 0.0009, 0.3381, 0.0133], ["Si", 0.1666, 0.6668, 0.054], ["Si", 0.3335, 0.0001, 0.0546], ["Si", 0.166, 0.1665, 0.0552], ["Si", 0.3337, 0.5011, 0.0546], ["Si", 0.5, 0.8331, 0.0535], ["Si", 0.5005, 0.334, 0.0552], ["Si", 0.667, 0.668, 0.0541], ["Si", 0.8328, 0.0002, 0.0537], ["Si", 0.667, 0.1664, 0.0542], ["Si", 0.8335, 0.5002, 0.0545], ["Si", 0.9997, 0.8334, 0.0543], ["Si", 0.9997, 0.3343, 0.0544], ["C", 0.1667, 0.5, 0.0679], ["C", 0.3333, 0.8333, 0.0679], ["C", 0.1667, 1.0, 0.0679], ["C", 0.3333, 0.3333, 0.0679], ["C", 0.5, 0.6667, 0.0679], ["C", 0.5, 0.1667, 0.0679], ["C", 0.6667, 0.5, 0.0679], ["C", 0.8333, 0.8333, 0.0679], ["C", 0.6667, 1.0, 0.0679], ["C", 0.8333, 0.3333, 0.0679], ["C", 0.0, 0.6667, 0.0679], ["C", 0.0, 0.1667, 0.0679], ["Si", 0.1667, 0.5, 0.1089], ["Si", 0.3333, 0.8333, 0.1089], ["Si", 0.1667, 1.0, 0.1089], ["Si", 0.3333, 0.3333, 0.1089], ["Si", 0.5, 0.6667, 0.1089], ["Si", 0.5, 0.1667, 0.1089], ["Si", 0.6667, 0.5, 0.1089], ["Si", 0.8333, 0.8333, 0.1089], ["Si", 0.6667, 1.0, 0.1089], ["Si", 0.8333, 0.3333, 0.1089], ["Si", 0.0, 0.6667, 0.1089], ["Si", 0.0, 0.1667, 0.1089], ["C", 0.1667, 0.6667, 0.1225], ["C", 0.3333, 0.0, 0.1225], ["C", 0.1667, 0.1667, 0.1225], ["C", 0.3333, 0.5, 0.1225], ["C", 0.5, 0.8333, 0.1225], ["C", 0.5, 0.3333, 0.1225], ["C", 0.6667, 0.6667, 0.1225], ["C", 0.8333, 0.0, 0.1225], ["C", 0.6667, 0.1667, 0.1225], ["C", 0.8333, 0.5, 0.1225], ["C", 0.0, 0.8333, 0.1225], ["C", 0.0, 0.3333, 0.1225], ["Si", 0.1667, 0.6667, 0.1633], ["Si", 0.3333, 0.0, 0.1633], ["Si", 0.1667, 0.1667, 0.1633], ["Si", 0.3333, 0.5, 0.1633], ["Si", 0.5, 0.8333, 0.1633], ["Si", 0.5, 0.3333, 0.1633], ["Si", 0.6667, 0.6667, 0.1633], ["Si", 0.8333, 0.0, 0.1633], ["Si", 0.6667, 0.1667, 0.1633], ["Si", 0.8333, 0.5, 0.1633], ["Si", 0.0, 0.8333, 0.1633], ["Si", 0.0, 0.3333, 0.1633], ["C", 1.0, 0.5, 0.1768], ["C", 0.1667, 0.8333, 0.1768], ["C", 0.0, 0.0, 0.1768], ["C", 0.1667, 0.3333, 0.1768], ["C", 0.3333, 0.6667, 0.1768], ["C", 0.3333, 0.1667, 0.1768], ["C", 0.5, 0.5, 0.1768], ["C", 0.6667, 0.8333, 0.1768], ["C", 0.5, 1.0, 0.1768], ["C", 0.6667, 0.3333, 0.1768], ["C", 0.8333, 0.6667, 0.1768], ["C", 0.8333, 0.1667, 0.1768], ["Si", 1.0, 0.5, 0.2178], ["Si", 0.1667, 0.8333, 0.2178], ["Si", 0.0, 0.0, 0.2178], ["Si", 0.1667, 0.3333, 0.2178], ["Si", 0.3333, 0.6667, 0.2178], ["Si", 0.3333, 0.1667, 0.2178], ["Si", 0.5, 0.5, 0.2178], ["Si", 0.6667, 0.8333, 0.2178], ["Si", 0.5, 1.0, 0.2178], ["Si", 0.6667, 0.3333, 0.2178], ["Si", 0.8333, 0.6667, 0.2178], ["Si", 0.8333, 0.1667, 0.2178], ["C", 0.1667, 0.6667, 0.2314], ["C", 0.3333, 0.0, 0.2314], ["C", 0.1667, 0.1667, 0.2314], ["C", 0.3333, 0.5, 0.2314], ["C", 0.5, 0.8333, 0.2314], ["C", 0.5, 0.3333, 0.2314], ["C", 0.6667, 0.6667, 0.2314], ["C", 0.8333, 0.0, 0.2314], ["C", 0.6667, 0.1667, 0.2314], ["C", 0.8333, 0.5, 0.2314], ["C", 0.0, 0.8333, 0.2314], ["C", 0.0, 0.3333, 0.2314], ["H", 0.1667, 0.6667, 0.2546], ["H", 0.3333, 0.0, 0.2546], ["H", 0.1667, 0.1667, 0.2546], ["H", 0.3333, 0.5, 0.2546], ["H", 0.5, 0.8333, 0.2546], ["H", 0.5, 0.3333, 0.2546], ["H", 0.6667, 0.6667, 0.2546], ["H", 0.8333, 0.0, 0.2546], ["H", 0.6667, 0.1667, 0.2546], ["H", 0.8333, 0.5, 0.2546], ["H", 0.0, 0.8333, 0.2546], ["H", 0.0, 0.3333, 0.2546], ["O", 0.1785, 0.3355, 0.9661], ["O", 0.4012, 0.3423, 0.8609], ["Nd", 0.3283, 0.5298, 0.6659], ["Al", 0.6773, 0.6894, 0.7156], ["O", 0.9491, 0.1772, 0.7876], ["O", 0.2563, 0.6536, 0.7586], ["Nd", 0.1243, 0.3871, 0.7675], ["Nd", 0.3917, 0.5561, 0.8643], ["Nd", 0.1225, 0.449, 0.9259], ["Al", 0.1521, 0.174, 0.6473], ["Al", 0.0616, 0.5728, 0.835], ["O", 0.6906, 0.9349, 0.8461], ["Nd", 0.5396, 0.5162, 0.7905], ["O", 0.5385, 0.583, 0.6902], ["O", 0.6525, 0.6139, 0.8688], ["O", 0.6715, 0.8361, 0.9614], ["O", 0.6642, 0.3395, 0.9655], ["O", 0.1054, 0.9976, 0.7809], ["O", 0.2166, 0.0129, 0.917], ["O", 0.6202, 0.3807, 0.8169], ["O", 0.1715, 0.7492, 0.8216], ["Al", 0.2493, 0.9057, 0.8438], ["O", 0.0054, 0.2151, 0.8926], ["O", 0.0098, 0.1333, 0.6753], ["Al", 0.8537, 0.3471, 0.6429], ["Al", 0.0076, 0.4672, 0.7028], ["Al", 0.1915, 0.1351, 0.8088], ["O", 0.1259, 0.4742, 0.8535], ["O", 0.5912, 0.9294, 0.7857], ["O", 0.136, 0.4035, 0.707], ["O", 0.951, 0.4627, 0.7385], ["O", 0.3021, 0.1515, 0.6299], ["O", 0.3295, 0.187, 0.9663], ["Al", 0.778, 0.4199, 0.7501], ["Nd", 0.6424, 0.3932, 0.8678], ["Al", 0.1385, 0.239, 0.7014], ["O", 0.4875, 0.495, 0.6304], ["O", 0.3474, 0.6835, 0.6261], ["O", 0.5797, 0.6553, 0.7488], ["Nd", 0.76, 0.0519, 0.6833], ["Nd", 0.5338, 0.1216, 0.8027], ["Al", 0.6029, 0.0177, 0.8648], ["O", 0.421, 0.9387, 0.8546], ["O", 0.6637, 0.8511, 0.628], ["O", 0.0614, 0.1005, 0.8366], ["O", 0.6916, 0.191, 0.8466], ["O", 0.8289, 0.1806, 0.6287], ["O", 0.842, 0.6846, 0.6279], ["Nd", 0.9392, 0.2306, 0.8409], ["Nd", 0.8577, 0.8164, 0.852], ["O", 0.3022, 0.0688, 0.8236], ["O", 0.4683, 0.6536, 0.8178], ["Nd", 0.0321, 0.7591, 0.9128], ["O", 0.1652, 0.3249, 0.6275], ["O", 0.4807, 0.6986, 0.9042], ["O", 0.6334, 0.028, 0.9015], ["O", 0.0135, 0.0032, 0.6265], ["Nd", 0.8318, 0.0435, 0.9265], ["Nd", 0.5663, 0.3924, 0.6722], ["O", 0.0574, 0.8801, 0.6749], ["Al", 0.8067, 0.4463, 0.8054], ["O", 0.8198, 0.6559, 0.7095], ["O", 0.4538, 0.1516, 0.6889], ["O", 0.8533, 0.1878, 0.9638], ["Nd", 0.868, 0.9653, 0.7669], ["Nd", 0.1994, 0.1598, 0.882], ["Al", 0.5254, 0.1636, 0.7242], ["O", 0.8307, 0.6529, 0.9638], ["O", 0.8808, 0.5411, 0.8408], ["O", 0.8641, 0.3378, 0.6802], ["Nd", 0.0889, 0.7106, 0.7721], ["Nd", 0.4114, 0.849, 0.9271], ["O", 0.0014, 0.494, 0.627], ["O", 0.4966, 0.0044, 0.9644], ["O", 0.1377, 0.1593, 0.7338], ["O", 0.7973, 0.515, 0.9135], ["Al", 0.1886, 0.0194, 0.953], ["O", 0.473, 0.834, 0.676], ["O", 0.1714, 0.8529, 0.9642], ["O", 0.1516, 0.8337, 0.626], ["O", 0.6127, 0.0605, 0.7224], ["O", 0.9969, 0.4716, 0.8015], ["O", 0.3165, 0.6514, 0.9625], ["O", 0.7317, 0.2923, 0.7787], ["O", 0.281, 0.312, 0.7927], ["Al", 0.0047, 0.753, 0.7031], ["O", 0.1023, 0.8733, 0.8662], ["O", 0.7429, 0.8827, 0.7164], ["O", 0.1757, 0.6639, 0.9071], ["O", 0.1131, 0.869, 0.7315], ["Al", 0.3366, 0.3479, 0.951], ["O", 0.311, 0.3738, 0.9153], ["Nd", 0.4861, 0.8157, 0.7413], ["Al", 0.2009, 0.045, 0.7475], ["Al", 0.6115, 0.8315, 0.8144], ["O", 0.8628, 0.8516, 0.9032], ["O", 0.3858, 0.094, 0.7509], ["Al", 0.5036, 0.8386, 0.6393], ["O", 0.8172, 0.5644, 0.7756], ["O", 0.024, 0.0093, 0.9638], ["O", 0.7547, 0.7987, 0.8038], ["O", 0.4946, 0.4918, 0.9653], ["O", 0.6334, 0.3538, 0.726], ["O", 0.0871, 0.6499, 0.6923], ["O", 0.2833, 0.29, 0.6765], ["Al", 0.9962, 0.8364, 0.6402], ["Al", 0.8113, 0.4844, 0.9502], ["O", 0.6908, 0.343, 0.6297], ["Nd", 0.6467, 0.6566, 0.9247], ["Nd", 0.3085, 0.9393, 0.668], ["O", 0.488, 0.9873, 0.6271], ["O", 0.9788, 0.5008, 0.9629]]}, "structure_after_r2scan": {"lattice_angstrom": [[9.228, 5.328, 0.0], [-9.228, 5.328, 0.0], [0.0, 0.0, 46.245]], "sites_fractional": [["Si", 0.0001, 0.4994, 0.5927], ["Si", 0.1659, 0.8321, 0.5912], ["Si", 0.0022, 0.0011, 0.5909], ["Si", 0.1646, 0.3323, 0.5928], ["Si", 0.3322, 0.664, 0.5911], ["Si", 0.3288, 0.164, 0.5946], ["Si", 0.4968, 0.4968, 0.5956], ["Si", 0.6697, 0.8344, 0.5929], ["Si", 0.4965, 0.9992, 0.5924], ["Si", 0.6685, 0.3336, 0.5944], ["Si", 0.8318, 0.6661, 0.593], ["Si", 0.832, 0.1656, 0.5936], ["C", 0.1664, 0.6656, 0.5789], ["C", 0.3321, 0.0006, 0.5793], ["C", 0.1671, 0.1676, 0.5787], ["C", 0.3325, 0.4978, 0.5795], ["C", 0.5008, 0.8335, 0.5789], ["C", 0.4994, 0.3312, 0.5815], ["C", 0.6638, 0.6645, 0.5804], ["C", 0.8343, 0.0007, 0.5796], ["C", 0.665, 0.1657, 0.58], ["C", 0.8324, 0.4998, 0.5796], ["C", 0.9989, 0.8325, 0.5782], ["C", 0.9985, 0.3317, 0.5791], ["Si", 0.1663, 0.666, 0.538], ["Si", 0.3333, 0.0007, 0.5383], ["Si", 0.1671, 0.167, 0.5381], ["Si", 0.3333, 0.4992, 0.5384], ["Si", 0.5004, 0.8334, 0.5381], ["Si", 0.5, 0.3329, 0.5393], ["Si", 0.6656, 0.6657, 0.5389], ["Si", 0.8335, 0.0004, 0.5383], ["Si", 0.6663, 0.1668, 0.5386], ["Si", 0.8327, 0.4997, 0.5386], ["Si", 0.9996, 0.833, 0.5378], ["Si", 0.9996, 0.3327, 0.5384], ["C", 0.1667, 0.5, 0.5246], ["C", 0.3333, 0.8333, 0.5246], ["C", 0.1667, 1.0, 0.5246], ["C", 0.3333, 0.3333, 0.5246], ["C", 0.5, 0.6667, 0.5246], ["C", 0.5, 0.1667, 0.5246], ["C", 0.6667, 0.5, 0.5246], ["C", 0.8333, 0.8333, 0.5246], ["C", 0.6667, 1.0, 0.5246], ["C", 0.8333, 0.3333, 0.5246], ["C", 0.0, 0.6667, 0.5246], ["C", 0.0, 0.1667, 0.5246], ["Si", 0.1667, 0.5, 0.4837], ["Si", 0.3333, 0.8333, 0.4837], ["Si", 0.1667, 1.0, 0.4837], ["Si", 0.3333, 0.3333, 0.4837], ["Si", 0.5, 0.6667, 0.4837], ["Si", 0.5, 0.1667, 0.4837], ["Si", 0.6667, 0.5, 0.4837], ["Si", 0.8333, 0.8333, 0.4837], ["Si", 0.6667, 1.0, 0.4837], ["Si", 0.8333, 0.3333, 0.4837], ["Si", 0.0, 0.6667, 0.4837], ["Si", 0.0, 0.1667, 0.4837], ["C", 0.1667, 0.6667, 0.4701], ["C", 0.3333, 0.0, 0.4701], ["C", 0.1667, 0.1667, 0.4701], ["C", 0.3333, 0.5, 0.4701], ["C", 0.5, 0.8333, 0.4701], ["C", 0.5, 0.3333, 0.4701], ["C", 0.6667, 0.6667, 0.4701], ["C", 0.8333, 0.0, 0.4701], ["C", 0.6667, 0.1667, 0.4701], ["C", 0.8333, 0.5, 0.4701], ["C", 0.0, 0.8333, 0.4701], ["C", 0.0, 0.3333, 0.4701], ["Si", 0.1667, 0.6667, 0.4292], ["Si", 0.3333, 0.0, 0.4292], ["Si", 0.1667, 0.1667, 0.4292], ["Si", 0.3333, 0.5, 0.4292], ["Si", 0.5, 0.8333, 0.4292], ["Si", 0.5, 0.3333, 0.4292], ["Si", 0.6667, 0.6667, 0.4292], ["Si", 0.8333, 0.0, 0.4292], ["Si", 0.6667, 0.1667, 0.4292], ["Si", 0.8333, 0.5, 0.4292], ["Si", 0.0, 0.8333, 0.4292], ["Si", 0.0, 0.3333, 0.4292], ["C", 1.0, 0.5, 0.4158], ["C", 0.1667, 0.8333, 0.4158], ["C", 0.0, 0.0, 0.4158], ["C", 0.1667, 0.3333, 0.4158], ["C", 0.3333, 0.6667, 0.4158], ["C", 0.3333, 0.1667, 0.4158], ["C", 0.5, 0.5, 0.4158], ["C", 0.6667, 0.8333, 0.4158], ["C", 0.5, 1.0, 0.4158], ["C", 0.6667, 0.3333, 0.4158], ["C", 0.8333, 0.6667, 0.4158], ["C", 0.8333, 0.1667, 0.4158], ["Si", 1.0, 0.5, 0.3748], ["Si", 0.1667, 0.8333, 0.3748], ["Si", 0.0, 0.0, 0.3748], ["Si", 0.1667, 0.3333, 0.3748], ["Si", 0.3333, 0.6667, 0.3748], ["Si", 0.3333, 0.1667, 0.3748], ["Si", 0.5, 0.5, 0.3748], ["Si", 0.6667, 0.8333, 0.3748], ["Si", 0.5, 1.0, 0.3748], ["Si", 0.6667, 0.3333, 0.3748], ["Si", 0.8333, 0.6667, 0.3748], ["Si", 0.8333, 0.1667, 0.3748], ["C", 0.1667, 0.6667, 0.3612], ["C", 0.3333, 0.0, 0.3612], ["C", 0.1667, 0.1667, 0.3612], ["C", 0.3333, 0.5, 0.3612], ["C", 0.5, 0.8333, 0.3612], ["C", 0.5, 0.3333, 0.3612], ["C", 0.6667, 0.6667, 0.3612], ["C", 0.8333, 0.0, 0.3612], ["C", 0.6667, 0.1667, 0.3612], ["C", 0.8333, 0.5, 0.3612], ["C", 0.0, 0.8333, 0.3612], ["C", 0.0, 0.3333, 0.3612], ["H", 0.1667, 0.6667, 0.338], ["H", 0.3333, 0.0, 0.338], ["H", 0.1667, 0.1667, 0.338], ["H", 0.3333, 0.5, 0.338], ["H", 0.5, 0.8333, 0.338], ["H", 0.5, 0.3333, 0.338], ["H", 0.6667, 0.6667, 0.338], ["H", 0.8333, 0.0, 0.338], ["H", 0.6667, 0.1667, 0.338], ["H", 0.8333, 0.5, 0.338], ["H", 0.0, 0.8333, 0.338], ["H", 0.0, 0.3333, 0.338], ["Si", 0.9992, 0.4999, 0.9996], ["Si", 0.1666, 0.8333, 0.9998], ["Si", 0.0003, 0.0015, 0.9998], ["Si", 0.1672, 0.3345, 0.0018], ["Si", 0.3316, 0.6631, 0.998], ["Si", 0.3357, 0.1712, 0.0028], ["Si", 0.5021, 0.5015, 0.0004], ["Si", 0.6668, 0.8344, 0.9966], ["Si", 0.5002, 0.9997, 0.9983], ["Si", 0.6652, 0.3304, 0.0002], ["Si", 0.834, 0.6659, 0.9997], ["Si", 0.8363, 0.1702, 0.998], ["C", 0.1665, 0.6668, 0.0124], ["C", 0.3334, 0.0013, 0.0132], ["C", 0.166, 0.1668, 0.0146], ["C", 0.3353, 0.5009, 0.0139], ["C", 0.4997, 0.8314, 0.0118], ["C", 0.5019, 0.3353, 0.0142], ["C", 0.6683, 0.669, 0.0122], ["C", 0.833, 0.0005, 0.0118], ["C", 0.6674, 0.1656, 0.0128], ["C", 0.8333, 0.4995, 0.0136], ["C", 0.9995, 0.8333, 0.0131], ["C", 0.001, 0.3356, 0.0134], ["Si", 0.1666, 0.6667, 0.0539], ["Si", 0.3334, 0.9999, 0.0543], ["Si", 0.166, 0.1663, 0.055], ["Si", 0.3341, 0.5008, 0.0545], ["Si", 0.5003, 0.8327, 0.0533], ["Si", 0.5005, 0.3337, 0.0549], ["Si", 0.6668, 0.6675, 0.0538], ["Si", 0.8326, 0.9997, 0.0535], ["Si", 0.6669, 0.166, 0.0538], ["Si", 0.8335, 0.4998, 0.0543], ["Si", 0.9996, 0.8331, 0.0542], ["Si", 0.9997, 0.3338, 0.0543], ["C", 0.1667, 0.5, 0.0679], ["C", 0.3333, 0.8333, 0.0679], ["C", 0.1667, 1.0, 0.0679], ["C", 0.3333, 0.3333, 0.0679], ["C", 0.5, 0.6667, 0.0679], ["C", 0.5, 0.1667, 0.0679], ["C", 0.6667, 0.5, 0.0679], ["C", 0.8333, 0.8333, 0.0679], ["C", 0.6667, 1.0, 0.0679], ["C", 0.8333, 0.3333, 0.0679], ["C", 0.0, 0.6667, 0.0679], ["C", 0.0, 0.1667, 0.0679], ["Si", 0.1667, 0.5, 0.1089], ["Si", 0.3333, 0.8333, 0.1089], ["Si", 0.1667, 1.0, 0.1089], ["Si", 0.3333, 0.3333, 0.1089], ["Si", 0.5, 0.6667, 0.1089], ["Si", 0.5, 0.1667, 0.1089], ["Si", 0.6667, 0.5, 0.1089], ["Si", 0.8333, 0.8333, 0.1089], ["Si", 0.6667, 1.0, 0.1089], ["Si", 0.8333, 0.3333, 0.1089], ["Si", 0.0, 0.6667, 0.1089], ["Si", 0.0, 0.1667, 0.1089], ["C", 0.1667, 0.6667, 0.1225], ["C", 0.3333, 0.0, 0.1225], ["C", 0.1667, 0.1667, 0.1225], ["C", 0.3333, 0.5, 0.1225], ["C", 0.5, 0.8333, 0.1225], ["C", 0.5, 0.3333, 0.1225], ["C", 0.6667, 0.6667, 0.1225], ["C", 0.8333, 0.0, 0.1225], ["C", 0.6667, 0.1667, 0.1225], ["C", 0.8333, 0.5, 0.1225], ["C", 0.0, 0.8333, 0.1225], ["C", 0.0, 0.3333, 0.1225], ["Si", 0.1667, 0.6667, 0.1633], ["Si", 0.3333, 0.0, 0.1633], ["Si", 0.1667, 0.1667, 0.1633], ["Si", 0.3333, 0.5, 0.1633], ["Si", 0.5, 0.8333, 0.1633], ["Si", 0.5, 0.3333, 0.1633], ["Si", 0.6667, 0.6667, 0.1633], ["Si", 0.8333, 0.0, 0.1633], ["Si", 0.6667, 0.1667, 0.1633], ["Si", 0.8333, 0.5, 0.1633], ["Si", 0.0, 0.8333, 0.1633], ["Si", 0.0, 0.3333, 0.1633], ["C", 1.0, 0.5, 0.1768], ["C", 0.1667, 0.8333, 0.1768], ["C", 0.0, 0.0, 0.1768], ["C", 0.1667, 0.3333, 0.1768], ["C", 0.3333, 0.6667, 0.1768], ["C", 0.3333, 0.1667, 0.1768], ["C", 0.5, 0.5, 0.1768], ["C", 0.6667, 0.8333, 0.1768], ["C", 0.5, 1.0, 0.1768], ["C", 0.6667, 0.3333, 0.1768], ["C", 0.8333, 0.6667, 0.1768], ["C", 0.8333, 0.1667, 0.1768], ["Si", 1.0, 0.5, 0.2178], ["Si", 0.1667, 0.8333, 0.2178], ["Si", 0.0, 0.0, 0.2178], ["Si", 0.1667, 0.3333, 0.2178], ["Si", 0.3333, 0.6667, 0.2178], ["Si", 0.3333, 0.1667, 0.2178], ["Si", 0.5, 0.5, 0.2178], ["Si", 0.6667, 0.8333, 0.2178], ["Si", 0.5, 1.0, 0.2178], ["Si", 0.6667, 0.3333, 0.2178], ["Si", 0.8333, 0.6667, 0.2178], ["Si", 0.8333, 0.1667, 0.2178], ["C", 0.1667, 0.6667, 0.2314], ["C", 0.3333, 0.0, 0.2314], ["C", 0.1667, 0.1667, 0.2314], ["C", 0.3333, 0.5, 0.2314], ["C", 0.5, 0.8333, 0.2314], ["C", 0.5, 0.3333, 0.2314], ["C", 0.6667, 0.6667, 0.2314], ["C", 0.8333, 0.0, 0.2314], ["C", 0.6667, 0.1667, 0.2314], ["C", 0.8333, 0.5, 0.2314], ["C", 0.0, 0.8333, 0.2314], ["C", 0.0, 0.3333, 0.2314], ["H", 0.1667, 0.6667, 0.2546], ["H", 0.3333, 0.0, 0.2546], ["H", 0.1667, 0.1667, 0.2546], ["H", 0.3333, 0.5, 0.2546], ["H", 0.5, 0.8333, 0.2546], ["H", 0.5, 0.3333, 0.2546], ["H", 0.6667, 0.6667, 0.2546], ["H", 0.8333, 0.0, 0.2546], ["H", 0.6667, 0.1667, 0.2546], ["H", 0.8333, 0.5, 0.2546], ["H", 0.0, 0.8333, 0.2546], ["H", 0.0, 0.3333, 0.2546], ["O", 0.1802, 0.3358, 0.9663], ["O", 0.4207, 0.3274, 0.8656], ["Nd", 0.3451, 0.5275, 0.6662], ["Al", 0.6817, 0.6721, 0.7165], ["O", 0.9636, 0.1707, 0.788], ["O", 0.2693, 0.6421, 0.7583], ["Nd", 0.1377, 0.3803, 0.7666], ["Nd", 0.409, 0.5378, 0.8654], ["Nd", 0.1254, 0.4448, 0.9266], ["Al", 0.154, 0.171, 0.6473], ["Al", 0.0788, 0.5602, 0.8334], ["O", 0.7008, 0.9239, 0.8468], ["Nd", 0.5472, 0.5043, 0.791], ["O", 0.5487, 0.5624, 0.6904], ["O", 0.671, 0.6086, 0.8698], ["O", 0.6718, 0.8322, 0.9606], ["O", 0.6684, 0.3402, 0.9651], ["O", 0.1121, 0.9916, 0.7806], ["O", 0.2069, 0.0096, 0.9165], ["O", 0.6301, 0.3723, 0.8171], ["O", 0.1751, 0.739, 0.8199], ["Al", 0.254, 0.8971, 0.842], ["O", 0.002, 0.2088, 0.8928], ["O", 0.0135, 0.1257, 0.6766], ["Al", 0.8532, 0.3395, 0.6439], ["Al", 0.0177, 0.4599, 0.7027], ["Al", 0.1991, 0.1303, 0.8083], ["O", 0.1481, 0.4645, 0.8519], ["O", 0.5935, 0.919, 0.7869], ["O", 0.149, 0.4001, 0.7074], ["O", 0.9612, 0.4553, 0.7385], ["O", 0.3073, 0.1548, 0.6302], ["O", 0.3268, 0.1833, 0.9658], ["Al", 0.7836, 0.4094, 0.7489], ["Nd", 0.6641, 0.3909, 0.8675], ["Al", 0.1463, 0.2327, 0.7018], ["O", 0.4871, 0.488, 0.6309], ["O", 0.3456, 0.6736, 0.6269], ["O", 0.5801, 0.6382, 0.7494], ["Nd", 0.7624, 0.0362, 0.6838], ["Nd", 0.5403, 0.1136, 0.8038], ["Al", 0.6092, 0.0058, 0.8645], ["O", 0.4305, 0.9332, 0.8515], ["O", 0.6653, 0.8481, 0.6286], ["O", 0.0749, 0.1011, 0.8374], ["O", 0.7028, 0.1803, 0.8469], ["O", 0.8274, 0.1738, 0.6292], ["O", 0.8448, 0.6849, 0.6281], ["Nd", 0.9505, 0.2288, 0.8401], ["Nd", 0.8639, 0.8207, 0.8532], ["O", 0.3096, 0.0613, 0.8222], ["O", 0.4893, 0.6413, 0.8197], ["Nd", 0.0442, 0.7592, 0.9114], ["O", 0.166, 0.3233, 0.6283], ["O", 0.4832, 0.6747, 0.9054], ["O", 0.6314, 0.0054, 0.9016], ["O", 0.0164, 0.0006, 0.6272], ["Nd", 0.8345, 0.0396, 0.9262], ["Nd", 0.539, 0.3542, 0.6706], ["O", 0.059, 0.8693, 0.676], ["Al", 0.8152, 0.4312, 0.8046], ["O", 0.8339, 0.6511, 0.7149], ["O", 0.4347, 0.1203, 0.6906], ["O", 0.8549, 0.1831, 0.9633], ["Nd", 0.8844, 0.9599, 0.7671], ["Nd", 0.1994, 0.1574, 0.8825], ["Al", 0.5281, 0.1467, 0.7241], ["O", 0.833, 0.6497, 0.9637], ["O", 0.8935, 0.5109, 0.8407], ["O", 0.8725, 0.3268, 0.6809], ["Nd", 0.0945, 0.6907, 0.7709], ["Nd", 0.4213, 0.8288, 0.9283], ["O", 0.9959, 0.4893, 0.6277], ["O", 0.4918, 0.995, 0.9639], ["O", 0.1506, 0.1532, 0.7341], ["O", 0.812, 0.5166, 0.9135], ["Al", 0.1836, 0.0157, 0.9526], ["O", 0.4695, 0.8125, 0.6761], ["O", 0.1669, 0.85, 0.9639], ["O", 0.1543, 0.8323, 0.6266], ["O", 0.6158, 0.044, 0.7209], ["O", 0.013, 0.4597, 0.7998], ["O", 0.3162, 0.6446, 0.9631], ["O", 0.736, 0.2809, 0.7779], ["O", 0.2943, 0.3104, 0.7928], ["Al", 0.0122, 0.7453, 0.7044], ["O", 0.1059, 0.8637, 0.865], ["O", 0.7448, 0.8678, 0.7174], ["O", 0.1879, 0.6649, 0.9085], ["O", 0.1312, 0.8597, 0.7321], ["Al", 0.3355, 0.3453, 0.9503], ["O", 0.2958, 0.3627, 0.9151], ["Nd", 0.5008, 0.8069, 0.7432], ["Al", 0.2142, 0.0368, 0.7478], ["Al", 0.6236, 0.8226, 0.8145], ["O", 0.8685, 0.8526, 0.9039], ["O", 0.3991, 0.0857, 0.7533], ["Al", 0.5027, 0.8307, 0.6392], ["O", 0.828, 0.5529, 0.7757], ["O", 0.0214, 0.0085, 0.964], ["O", 0.7742, 0.8019, 0.8041], ["O", 0.4951, 0.4891, 0.9643], ["O", 0.64, 0.337, 0.7239], ["O", 0.0974, 0.6447, 0.6924], ["O", 0.2879, 0.2847, 0.6763], ["Al", 0.9988, 0.8335, 0.641], ["Al", 0.8191, 0.4835, 0.9503], ["O", 0.688, 0.3363, 0.6308], ["Nd", 0.6652, 0.6559, 0.9247], ["Nd", 0.2995, 0.9054, 0.6692], ["O", 0.4823, 0.9783, 0.6284], ["O", 0.9837, 0.4959, 0.9631]]}, "definitions": "The barrier for holes is the channel's valence edge less the insulator's, and that for electrons is the insulator's conduction edge less the channel's. By our own rule, the glass's valence edge passes over one filled level for every 20 anions, which in oxides usually puts it 0.2 to 0.7 eV under the highest, and with nitrogen can put it further. Its conduction edge passes over up to as many empty levels that are spread over fewer than ten atoms.", "run_times": ["r²SCAN and HSE06 on the channel's crystal in our DFT code (8 atoms): 8 s on 16 vCPUs (Intel Xeon).", "melt, quench and vibrations of the glass with PET-MAD, 6 runs (105 atoms): 1,451 to 5,442 s each on 4 vCPUs (AMD EPYC, Intel Xeon).", "r²SCAN relaxation of the glass in our DFT code, 6 runs (105 atoms): 212 to 627 s each on 16 vCPUs (AMD EPYC, Intel Xeon).", "levels of the glass in our DFT code, once with HSE06 and twice with dielectric-dependent PBE0, 6 runs (105 atoms): 181 to 451 s each on 16 vCPUs (AMD EPYC).", "melt and quench of the insulator on the channel with PET-MAD, 10 runs (280 atoms): 834 to 1,718 s each on 16 vCPUs (AMD EPYC).", "r²SCAN relaxation of the stack in our DFT code, 10 runs (376 atoms): 220 to 692 s each on 16 vCPUs (AMD EPYC, Intel Xeon)."]}